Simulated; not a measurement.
{"material": "anatase TiO₂ with 2 Ba for Ti and 2 O vacancies in 8 formula units, in the lowest arrangement found, stress-free", "wanted": "its permittivity, soft modes and gap, as a capacitor's dielectric", "series": ["anatase TiO₂ with 2 M for Ti and 2 O vacancies in 8 formula units, in the lowest arrangement found, stress-free: M changes", "anatase TiO₂ with n times 1 Ba for Ti and 1 O vacancy, in the lowest arrangement found, stress-free: the share changes"], "method": "Plane-wave PAW DFT in VASP 6.6.1 (a patched build, r10), at 0 K and without spin, in a neutral periodic cell, Ti₆Ba₂O₁₄. It has a cutoff of 600 eV, mostly the GW potentials, a correction for Pulay stress, and 8 k-points, moved a quarter of a step off Γ. The learned potential PET-MAD relaxed all 90 distinct arrangements of the added and missing atoms. It then searched for distortions from 222 shaken starts, and PBEsol relaxed its lowest 2 minima and went on from the lowest. The arrangements had two searches, of which the second and longer favoured symmetric ones, and replaced the first only if PBEsol put it 3 meV per formula unit lower. Each functional relaxed the atoms and the lattice itself, and went on downhill wherever a vibration at Γ was unstable, alone or with a strain, whose stiffness was taken from the learned potential. So only distortions with this cell's period were tried. Force constants are by central differences: along all 63 directions in PBEsol, and along the soft and polar ones (16 in the LDA) in the others, with PBEsol's between the rest. Optical permittivities and Born charges are by perturbation theory, which VASP doesn't have for meta-GGAs. So each permittivity that is labelled r²SCAN+rVV10 has that functional's structure and forces, but PBEsol's optical part and Born charges on that structure. For fields of 1 MV/cm, the atoms are relaxed at fixed strain under the field's forces on their zero-field Born charges, with the symmetry that the field leaves. Gaps are on a finer mesh through Γ. A hybrid's is for the r²SCAN+rVV10 structure, as PBEsol's gap there plus the hybrid's change from it on a coarse mesh. The dielectric-dependent hybrid is PBE0 with its share of exact exchange set to 1 over PBEsol's mean optical permittivity there.", "definitions": "Permittivities are relative and at fixed strain, for one domain with classical ions at 0 K, and have no part from moving walls, hopping defects or carriers. a, b and c are the conventional axes of the ideal anatase structure, as this cell deforms them. Where it shears them, values along a, b and c are along the three perpendicular directions that lie nearest to them. A mean is a third of the trace. A numerical range is for every force constant being 0.1 eV/Å² stiffer or softer, and a permittivity is given as over a value where a direction that carries a dipole is too flat to resolve. The permittivity between two fields is the change in electric displacement over the change in field, each applied to the relaxed cell. An axis's soft mode is the lowest transverse vibration that gives at least a tenth of the ions' permittivity along it, or else the one that gives most. Where several give about a tenth, a slight change in the forces can change which that is. A negative frequency is an imaginary one. A polar distortion is one that allows a polarisation which the ions on their ideal sites wouldn't, and may be only a dopant's off-centring. Shifts are from the nearest ideal sites, less the anions' mean shift. Their polarisation has no part from the electrons, and includes that of the atoms that move around a dopant or vacancy, which isn't ferroelectricity. Space groups hold within 0.012 Å, and coordinations are Hoppe's effective ones. A cell's framework is the bonds of the cations on Ti's sites, up to 1.3 times each one's mean length. The cell counts as its phase while it keeps most of the ideal framework's bonds, gains few others, and keeps roughly its shape, so it may be tilted, distorted, or rebuilt around a dopant.", "known_errors": ["Against measurements, where the first method is judged by marks that were set beforehand. In these checks alone, a cell with any polar distortion counts as having a 1/ε of 0, since none of the measured crystals is ferroelectric.", "1/ε of rutile, anatase, SnO₂ and GeO₂ at room temperature, in r²SCAN+rVV10, PBEsol and the LDA: 7 values are off by a mean 27%, 31% and 21%, or with signs −23%, −31% and −19% (mark 20%). That misses.", "1/ε of rutile, titanates and BaZrO₃ under 50 K, in r²SCAN+rVV10, PBEsol and the LDA: 6 values are off by a mean 32%, 49% and 31%, or with signs −27%, −49% and −2.7% (mark 20%). That misses.", "1/ε between undoped oxides or their axes, in r²SCAN+rVV10, PBEsol and the LDA: 20 changes are off by 23%, 24% and 26% of their mean size (mark 50%); the sign is right in 20, 20 and 20 of 20 (mark 80%). That passes. Scored again afterwards, with each polar cell's own permittivity: 20 changes are off by 24%, 26% and 26% of their mean size; the sign is right in 20, 19 and 20 of 20.", "1/ε with doping or alloying, in rutile, perovskites and MgO, where Al in rutile has only a sign, in r²SCAN+rVV10, PBEsol and the LDA: 7 changes are off by 132%, 122% and 136% of their mean size (mark 50%); the sign is right in 8, 5 and 7 of 10 (mark 80%). That misses. Scored again afterwards, with each polar cell's own permittivity: 7 changes are off by 62%, 72% and 63% of their mean size; the sign is right in 8, 6 and 7 of 10.", "SrTiO₃'s permittivity between ±1 MV/cm at room temperature, from a fit that is probably extrapolated, and which of two directions in rutile a field lowers more, in r²SCAN+rVV10, PBEsol and the LDA: 1 value is off by 39%, 54% and 17%, or with signs 39%, 54% and 17% (mark 30%); the sign is right in 1, 1 and 1 of 1 (mark 100%). That misses.", "Undoped oxides' soft modes at room temperature, in r²SCAN+rVV10, PBEsol and the LDA: 11 values are off by a mean 17%, 27% and 15%, or with signs −14%, −27% and −9% (mark 15%). That misses.", "Undoped oxides' lattice constants at room temperature, in r²SCAN+rVV10, PBEsol and the LDA: 12 values are off by a mean 0.2%, 0.3% and 1.2%, or with signs −0.2%, −0.3% and −1.2% (mark 0.5%). That passes.", "Undoped oxides' optical permittivity, which for the first method is PBEsol's on its structure, in r²SCAN+rVV10, PBEsol and the LDA: 7 values are off by a mean 15%, 16% and 15%, or with signs 15%, 16% and 15% (mark 10%). That misses.", "Undoped oxides' gaps, mostly optical ones, in HSE06, the dielectric-dependent hybrid, r²SCAN+rVV10, PBEsol and the LDA: 18 values are off by a mean 8%, 6%, 29%, 42% and 40%, or with signs −2.6%, 3.0%, −29%, −42% and −40% (mark 10%); 11 changes are off by 38%, 20%, 38%, 48% and 43% of their mean size (mark 50%); the sign is right in 10, 11, 10, 9 and 10 of 11 (mark 80%). That passes.", "A ferroelectric cell's permittivity is that of one frozen domain. So a dopant or strain that makes it more polar can lower it here, and yet raise it at room temperature, by bringing the Curie point nearer. No such permittivity has a check against measurements.", "A finer k-mesh moved a soft mode's force constant by up to 0.1 eV/Å² in rutile, anatase and SrTiO₃, which is about 3% of a permittivity of 100, and 30% of one of 1,000. Equivalent axes can differ by as much. Four cases were repeated whole on finer meshes, which moved their gaps by under 1%.", "In the first 63 repeats in Quantum ESPRESSO, with other potentials, PBEsol's 1/ε differed by a median 3%. Soft crystals differed more: KTaO₃'s permittivity was about 330 here and 2,500 there, and BaO's 109 and 75.", "A doped cell is one arrangement, and not an average over them. So the arrangement, and the cell's shape, can decide the sign of a change, and of a trend with the share.", "The learned potential slightly favours polar forms. Of the first 135 cells that were searched again from another seed, two ended lower, by 1 and 4 meV per formula unit. "], "doubts": ["Some of these results are doubtful; see the notes after them."], "static_permittivity_along_a_b_c": {"PBEsol": [18.7, 13.3, 17.6], "LDA": [17.1, 12.8, 16.3]}, "mean_static_permittivity": {"PBEsol": 16.6, "LDA": 15.4}, "principal_static_permittivities": {"PBEsol": [12.5, 17.8, 19.4], "LDA": [12.2, 16.7, 17.4]}, "optical_permittivity_along_a_b_c": {"PBEsol": [4.73, 4.31, 4.84], "LDA": [4.87, 4.46, 4.96]}, "along a (the most polarisable axis in PBEsol)": {"static_permittivity's_numerical_range": {"PBEsol": [18.1, 20.7], "LDA": [16.7, 17.9]}, "permittivity_between_fields_of_±1_MV_per_cm": {"PBEsol": 18.7, "LDA": 17.2}, "polarisation_gained_in_each_field_uC_per_cm2": {"PBEsol": [1.57, 1.57], "LDA": [1.43, 1.43]}, "energy_stored_in_each_field_J_per_cm3": {"PBEsol": [0.79, 0.79], "LDA": [0.72, 0.72]}}, "soft_mode_along_a_b_c_per_cm": {"PBEsol": [32, 87, 32], "LDA": [197, 93, 40]}, "its_share_of_the_ions'_permittivity": {"PBEsol": [0.1, 0.3, 0.12], "LDA": [0.14, 0.26, 0.1]}, "the_cell's_lowest_and_highest_optical_vibration_per_cm": {"PBEsol": [32, 888]}, "gap_eV": {"PBEsol": 2.6, "LDA": 2.51}, "no_value": {"r²SCAN+rVV10": "In r²SCAN+rVV10 it relaxed into another structure. Its framework lost 0 of its 42 bonds and gained 8, and its cell stretched 29% more one way than another.", "HSE06": "In r²SCAN+rVV10 it relaxed into another structure. Its framework lost 0 of its 42 bonds and gained 8, and its cell stretched 29% more one way than another.", "dielectric-dependent hybrid": "In r²SCAN+rVV10 it relaxed into another structure. Its framework lost 0 of its 42 bonds and gained 8, and its cell stretched 29% more one way than another."}, "space_group": {"PBEsol": "P-1", "LDA": "P-1"}, "a_b_c_A": {"PBEsol": [3.765, 3.917, 10.991], "LDA": [3.706, 3.831, 10.88]}, "angles_deg": {"PBEsol": [93.2, 80.6, 87.9], "LDA": [92.2, 79.8, 87.0]}, "volume_per_formula_unit_A3": {"PBEsol": 39.87, "LDA": 37.91}, "mean_polar_shift_of_Ti_along_a_b_c_A": {"PBEsol": [0.0, 0.0, 0.0], "LDA": [0.0, 0.0, 0.0]}, "what_explains_them_in_PBEsol": {"by_element": {"Ti": {"mean_bond_A": 1.874, "shortest_bond_A": 1.722, "coordination": 4.5, "largest_shift_A": 0.47, "mean_PBEsol_born_charge_along_a_b_c_e": [4.95, 4.38, 5.06]}, "Ba": {"mean_bond_A": 2.676, "shortest_bond_A": 2.534, "coordination": 6.5, "largest_shift_A": 0.64, "mean_PBEsol_born_charge_along_a_b_c_e": [3.16, 2.47, 3.06]}, "O": {"largest_shift_A": 1.53, "mean_PBEsol_born_charge_along_a_b_c_e": [-2.57, -2.23, -2.6]}}, "framework's_bonds": {"ideal": 42, "lost": 0, "new": 6}, "cations_on_the_sites_beside_each_anion_vacancy": ["Ti Ti Ti", "Ti Ti Ti"], "valence_edge": {"over_the_mean_potential_at_the_oxygen_cores_eV": 118.62, "elements'_shares": {"O": 0.93, "Ti": 0.05}}, "conduction_edge": {"over_the_mean_potential_at_the_oxygen_cores_eV": 121.22, "elements'_shares": {"Ti": 0.96}}}, "changes": {"from": "anatase TiO₂, stress-free", "1000 over the mean static permittivity": {"PBEsol": 41.1, "LDA": 42.5, "methods_agree_on_the_sign": "yes"}, "the permittivity between fields of ±1 MV/cm along the most polarisable axis": {"PBEsol": -43.9, "LDA": -35.9, "methods_agree_on_the_sign": "yes"}, "the gap, in eV": {"PBEsol": 0.46, "LDA": 0.4, "methods_agree_on_the_sign": "yes"}}, "PBEsol_structure": {"cell_A": [[3.825, 3.993, 0.206], [3.674, -3.836, 0.458], [-0.835, 0.285, -10.955]], "fractional_positions": {"Ti": "0.9682 0.4633 0.5177; 0.5178 0.9229 0.5127; 0.2773 0.2060 0.2412; 0.9727 0.0440 0.0088; 0.2818 0.7867 0.7323; 0.7322 0.3271 0.7373", "Ba": "0.8623 0.7267 0.2577; 0.3877 0.5233 0.9923", "O": "0.0609 0.3284 0.3686; 0.0103 0.5341 0.7030; 0.8203 0.2448 0.8818; 0.4297 0.0052 0.3682; 0.0461 0.3386 0.1223; 0.4582 0.0721 0.6859; 0.2039 0.9114 0.1277; 0.2397 0.7159 0.5470; 0.1891 0.9216 0.8814; 0.5239 0.5865 0.7692; 0.7918 0.1779 0.5641; 0.7328 0.8587 0.0433; 0.7261 0.6635 0.4808; 0.5172 0.3913 0.2067"}}, "notes_on_the_results": {"doubts": ["From some starts the learned potential relaxed the anatase cell into another structure, which it put about 201 meV per formula unit lower, so that cell is probably only metastable.", "The anatase cell is at the edge of what counts as that phase, since in PBEsol and the LDA its bonds or its shape have changed by more than the search itself allowed."]}, "run_times": ["a search with the learned potential PET-MAD (22 atoms): 338 s on 16 vCPUs (AMD EPYC).", "a search with the learned potential PET-MAD (22 atoms): 288 s on 32 vCPUs (AMD EPYC).", "PBEsol relaxation in VASP, 3 runs (22 atoms): 332 to 909 s each on 16 vCPUs (AMD EPYC).", "PBEsol forces on displaced atoms in VASP, 3 runs (22 atoms): 984 to 1,584 s each on 16 vCPUs (AMD EPYC, Intel Xeon).", "r²SCAN+rVV10 relaxation in VASP, 2 runs (22 atoms): 1,124 to 1,253 s each on 16 vCPUs (AMD EPYC, Intel Xeon).", "LDA relaxation in VASP (22 atoms): 464 s on 16 vCPUs (AMD EPYC).", "PBEsol permittivity and Born charges by perturbation theory in VASP (22 atoms): 779 s on 16 vCPUs (AMD EPYC).", "LDA forces on displaced atoms in VASP, 2 runs (22 atoms): 206 to 810 s each on 16 vCPUs (AMD EPYC, Intel Xeon).", "PBEsol relaxation under constant forces in VASP (22 atoms): 240 s on 16 vCPUs (AMD EPYC).", "PBEsol levels on a fine mesh in VASP (22 atoms): 368 s on 16 vCPUs (AMD EPYC).", "LDA permittivity and Born charges by perturbation theory in VASP (22 atoms): 451 s on 16 vCPUs (AMD EPYC).", "LDA relaxation under constant forces in VASP (22 atoms): 125 s on 16 vCPUs (AMD EPYC).", "LDA levels on a fine mesh in VASP (22 atoms): 326 s on 16 vCPUs (AMD EPYC).", "a relaxation with the learned potential PET-MAD (22 atoms): 43 s on 8 vCPUs (Intel Xeon)."]}